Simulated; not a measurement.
{"material": "amorphous Hf₆₅Nb₃₅ oxide", "nominal_atomic_percent": {"Hf": 20.47, "Nb": 11.02, "O": 68.5}, "how_its_cells_were_made": "The learned potential PET-MAD-S 1.6 cooled 6 melts of about 100 atoms (starting temperature 4000 to 4500 K) at 89 to 98 K/ps, with its pressure corrected to DFT's, to 45% of their starting temperature, and then to 300 K in a few ps. VASP, in r²SCAN+rVV10 without spin, then relaxed each glass's atoms and volume at 0 K. Springs kept the hot anions from pairing. So fast a quench leaves more disorder than a real glass has, and the composition may really crystallise or unmix.", "cell": "Number 6 of 6. One cell's values scatter about the glass's.", "atoms_in_the_cell": {"Hf": 21, "Nb": 10, "O": 67}, "structure": {"method": "A learned potential's quench, last relaxed in r²SCAN+rVV10 by our DFT code.", "cubic_cell_side_angstrom": 10.887, "positions_angstrom": {"Hf": [[8.84, 9.41, 9.48], [4.62, 2.92, 0.0], [7.23, 7.83, 4.13], [6.66, 8.86, 0.94], [8.25, 6.8, 7.08], [2.63, 5.12, 8.76], [8.26, 5.34, 1.92], [3.4, 8.15, 3.8], [7.11, 0.18, 3.32], [2.95, 7.49, 10.82], [0.6, 8.42, 8.04], [1.14, 10.62, 10.85], [0.35, 10.86, 3.24], [5.58, 7.77, 8.91], [4.6, 2.78, 7.24], [5.1, 2.9, 3.23], [2.8, 4.72, 4.91], [6.99, 4.07, 5.38], [7.46, 4.31, 9.12], [9.22, 2.61, 3.6], [5.04, 6.0, 2.11]], "Nb": [[2.39, 10.78, 6.3], [5.55, 9.91, 6.6], [3.77, 10.83, 1.84], [10.22, 8.09, 1.75], [0.8, 5.48, 1.45], [9.92, 1.38, 8.78], [7.61, 1.8, 0.29], [10.52, 4.2, 6.75], [10.47, 7.41, 4.74], [1.78, 2.82, 2.49]], "O": [[3.03, 1.54, 6.77], [6.97, 0.12, 1.2], [6.52, 9.82, 4.87], [1.76, 7.21, 8.96], [8.9, 3.51, 5.42], [8.75, 2.33, 1.57], [4.04, 6.48, 9.1], [4.14, 0.84, 0.27], [7.64, 9.2, 2.74], [8.77, 8.14, 5.47], [6.3, 2.59, 9.77], [0.76, 4.75, 8.12], [6.81, 6.95, 1.85], [0.44, 6.77, 3.11], [4.28, 4.81, 3.5], [1.73, 0.88, 1.69], [0.27, 2.03, 3.46], [9.38, 10.69, 7.93], [1.78, 4.73, 2.95], [4.83, 4.83, 0.58], [2.13, 5.52, 10.87], [3.39, 4.52, 6.88], [5.24, 7.45, 3.93], [8.79, 2.73, 9.54], [0.64, 1.29, 9.7], [8.79, 0.4, 10.31], [8.91, 6.99, 3.19], [1.72, 10.11, 7.87], [9.94, 6.14, 0.93], [0.68, 8.26, 6.0], [6.41, 3.76, 7.36], [0.9, 4.2, 5.43], [3.33, 7.11, 1.99], [2.4, 9.83, 3.06], [9.51, 7.89, 8.24], [6.73, 4.59, 3.2], [10.43, 9.02, 3.54], [7.71, 4.65, 0.16], [9.97, 6.02, 5.95], [10.74, 10.03, 1.38], [2.85, 2.72, 4.09], [2.63, 6.72, 4.86], [0.96, 7.64, 0.89], [0.02, 9.39, 9.76], [8.88, 4.91, 7.81], [0.99, 0.09, 5.17], [7.12, 2.18, 3.99], [4.91, 9.38, 2.05], [0.73, 3.62, 1.02], [5.63, 0.77, 7.1], [9.71, 4.37, 2.86], [5.04, 7.81, 0.04], [6.77, 8.47, 7.2], [3.54, 2.81, 1.73], [6.93, 6.29, 8.65], [6.86, 9.17, 9.81], [5.12, 3.15, 5.3], [9.13, 0.5, 3.56], [3.7, 3.36, 9.1], [4.9, 0.82, 3.16], [4.46, 9.17, 7.96], [6.12, 2.53, 1.42], [2.75, 9.51, 0.17], [10.41, 2.35, 7.25], [8.77, 8.47, 0.48], [3.81, 9.7, 5.47], [7.12, 6.05, 5.51]]}}, "density": {"method": "The volume that VASP's r²SCAN+rVV10 gave after the learned potential's quench.", "known_error": "It was 4% from the measured density (root mean square) in 45 oxide glasses and dense films.", "g_per_cm3": 7.4}, "thermal_conductivity": {"method": "Calculated by the harmonic theory of Allen and Feldman, in r²SCAN+rVV10 without spin, by our plane-wave PAW DFT code. That relaxed the cell's atoms again at its volume, to 0.003 eV/Å, and found its force constants by perturbation theory, at 500 eV and Γ. They were interpolated to 4×4×4 wavevectors, with the long-ranged forces of the Born charges. A mode's diffusivity sums its couplings to the others by the heat flux, and we gave that sum's delta function a Gaussian's standard deviation of 1.1 meV, which is four spacings of the lower half of the modes. The modes have Bose–Einstein statistics, and the structure is frozen at every temperature. Anharmonicity, the long free paths of sound waves, any electrons' heat and a film's interfaces are left out.", "known_error": "It usually reads low, and it failed its check on films. For about 55 bulk oxide glasses at room temperature, it gave a median 0.8 of the measured value, and 0.65 to 1.1 for eight in ten. About a quarter of those were measured as diffusivities, which we multiplied by our own heat capacities. For 19 oxide and nitride films the median was 0.8 too, but that range was 0.5 to 1.6, and it predicted the changes between one laboratory's films no better than assuming none. In–Zn and In–Ga–Zn oxides read 0.45 to 0.75, and no oxide of Hf or Zr could be checked. Other temperatures are nearly unchecked, and the cold values can be much lower still, as Si₃N₄'s was at 100 K.", "cautions": ["Some of these results are doubtful; see the notes after them."], "at_300_k_w_per_m_k": 0.774, "along_x_y_and_z_at_300_k_w_per_m_k": [0.778, 0.778, 0.767], "by_temperature_w_per_m_k": {"100 K": 0.388, "150 K": 0.53, "200 K": 0.637, "250 K": 0.716, "300 K": 0.774, "400 K": 0.849, "500 K": 0.892, "600 K": 0.918}, "notes_on_the_results": {"cautions": ["In this cell, some interpolated modes away from Γ are imaginary, and are left out."]}}, "dielectric_response": {"method": "Perturbation theory in r²SCAN+rVV10 by our DFT code, on a shifted 2×2×2 mesh, with the ions' part from the harmonic modes at Γ. One soft mode can dominate that part in a cell.", "known_error": "These weren't themselves checked against measurements. In 356 oxide cells both constants were a median 2% above those of a method in VASP, whose static constant erred by about 25% against measured oxides. That one was 1.6 to 1.8 times too high for five of nine films with much La or Zr, and only 0.4 to 0.6 of the four highest measured constants, those of Nb₂O₅, SrTa₂O₆, LaLuO₃ and a bismuth borate.", "electronic_dielectric_constant": 4.39, "static_dielectric_constant": 22.4, "mean_born_charges_e": {"Hf": 5.23, "Nb": 5.72, "O": -2.49}}, "run_times": ["r²SCAN+rVV10 relaxation, perturbation theory with a field and Allen–Feldman sums in our DFT code (98 atoms): 961 s on 16 vCPUs (AMD EPYC)."]}